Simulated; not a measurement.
{"formula": "Y3AgAl", "space_group": "Cmcm", "property": "relaxed structure and formation energy", "method": {"name": "r²SCAN", "program": "dft", "known_error": "On alloys and other crystals with few anions or none in our tests, it missed measured formation enthalpies by 0.05 eV per atom and volumes by 1.5% on average. Its competing phases and elements may have used any of our builds. Put on one zero, their energies agreed within 0.13 meV per atom in nine of ten, but about one magnetic run in fifty ended in another state."}, "notes": ["A learned potential took the relaxation's first steps, and DFT finished it. No distortion of lower symmetry was looked for, except any that an order of spins or orbitals brings, so the crystal may be unstable against one.", "The hull is built from a list of measured and predicted phases of these elements, in the same method. Most of those were relaxed by a learned potential and then loosely by DFT, which in a few left the potential's cell as it was.", "In our tests the cohesive energies of 22 transition metals missed by 0.4 eV per atom on average, and a compound carries its elements' errors in proportion.", "The states at the Fermi level are averaged over about 0.1 eV.", "A label such as Y1 counts that element's sites, in the structure's order.", "The formation energy is relative to hcp Y (ferromagnetic in r²SCAN, unlike the real metal; the moments lower that metal by about 40 meV per Y atom), fcc Ag and fcc Al.", "Our list of phases has no other structure of this formula, so none was compared.", "r²SCAN can give a metal moments that are too large, or that the real one lacks, and can choose the wrong order."], "structure": {"cell": {"a": 5.154, "b": 19.497, "c": 5.191}, "sites": [["Y", "4c", 0, 0.0639, 0.25], ["Y", "4c", 0, 0.2491, 0.25], ["Y", "4c", 0, 0.4337, 0.25], ["Ag", "4c", 0, 0.6573, 0.25], ["Al", "4c", 0, 0.8432, 0.25]], "relaxed_in": "r²SCAN", "before_relaxation": {"source": "a calculated one from the Alexandria database", "space_group": "Cmcm", "cell": {"a": 5.084, "b": 20.28, "c": 5.084}, "sites": [["Y", "4c", 0, 0.0646, 0.25], ["Y", "4c", 0, 0.2494, 0.25], ["Y", "4c", 0, 0.4331, 0.25], ["Ag", "4c", 0, 0.6615, 0.25], ["Al", "4c", 0, 0.8423, 0.25]]}}, "values": {"formation_energy_eV_per_atom": -0.293, "energy_above_hull_meV_per_atom": 38, "cohesive_energy_eV_per_atom": 4.06, "band_gap_eV": 0.0, "states_at_fermi_level_per_eV_per_atom": 0.71, "unenhanced_sommerfeld_coefficient_mJ_per_K2_per_mol_of_atoms": 1.67, "density_g_per_cm3": 5.11, "volume_Å3_per_atom": 26.08, "magnetic_order": "antiferromagnetic", "kind_of_order_is_decided_in_this_method": true, "net_moment_μB_per_formula_unit": 0.0, "dimensions_of_bonding": 3, "is_polar": false, "nearest_neighbours_Å": {"Y–Al": 3.12, "Y–Ag": 3.14}, "neighbours": {"Y1": "2 Ag at 3.16 Å, 2 Al at 3.17 Å and 9 Y at 3.60 to 3.66 Å", "Y2": "4 Ag (2 at 3.14 and 2 at 3.17 Å), 4 Al at 3.16 Å and 6 Y (1 at 3.60, 1 at 3.61 and 4 at 3.66 Å)", "Y3": "2 Al at 3.12 Å, 2 Ag at 3.14 Å and 9 Y (1 at 3.60, 2 at 3.62 and 6 at 3.66 Å)", "Ag": "8 Y (4 at 3.14, 2 at 3.16 and 2 at 3.17 Å)", "Al": "8 Y (2 at 3.12, 4 at 3.16 and 2 at 3.17 Å)"}, "shortest_distances_of_other_pairs_Å": {"Ag–Al": 3.62}, "lowest_mixture_of_other_formulas": [{"formula": "Y3Al2", "space_group": "I4/mcm", "share_of_atoms": 0.5, "formation_energy_eV_per_atom": -0.4, "structure_is_by_analogy": true}, {"formula": "Y2Ag", "space_group": "Pnma", "share_of_atoms": 0.3, "formation_energy_eV_per_atom": -0.221, "structure_is_by_analogy": true}, {"formula": "YAg", "space_group": "Pm-3m", "share_of_atoms": 0.2, "formation_energy_eV_per_atom": -0.323, "structure_is_from": "the Materials Project"}], "energy_above_that_mixture_meV_per_atom": 38}, "run_times": {"relaxation_and_ground_state": ["The learned potential PET-MAD, first guess at the structure, which DFT may not use (10 atoms): 10 s on 4 vCPUs (Intel Xeon).", "r²SCAN single point, 7 runs (10 atoms): from 14 s (128 k-points, light settings) to 52 s (128 k-points, spin-polarised, light settings) on 4 vCPUs (Intel Xeon), summing to 4.2 min.", "r²SCAN single point, 17 runs (spin-polarised): from 15 s (20 atoms, 64 k-points, light settings) to 83 s (20 atoms, 192 k-points) on 16 vCPUs, summing to 12 min.", "r²SCAN relaxation, 3 runs (spin-polarised): from 14 s (10 atoms, 144 k-points, 6 steps) to 50 s (20 atoms, 72 k-points, 5 steps) on 16 vCPUs, summing to 85 s.", "r²SCAN single point, 2 runs (10 atoms, 128 k-points, spin-polarised, light settings): 2.8 to 3.1 min each on 4 vCPUs (Intel Xeon).", "r²SCAN single point, 2 runs (20 atoms, 64 k-points, spin-polarised, light settings): 61 to 74 s each on 16 vCPUs.", "r²SCAN single point with band energies (20 atoms, 192 k-points, bands at 141 k-points, spin-polarised): 3.4 min on 16 vCPUs (Intel Xeon).", "Together these used 5.7 vCPU-hours."]}}